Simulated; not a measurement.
{"formula": "CaFeV(P2O7)2", "space_group": "P1", "property": "effective masses", "method": {"name": "r²SCAN+U without spin–orbit coupling or phonons, as the bare bands' conductivity masses, averaged over each edge's carriers at 300 K", "program": "The DFT code and BoltzTraP2 26.3.1"}, "notes": ["A carrier's mass is the harmonic mean over directions.", "The distance to the next band is the least at one k-point, among the states within 0.1 eV of the edge.", "A density-of-states mass is that of one band with both spins which would hold as many carriers.", "The moments are held in their order, which a real crystal may have lost at 300 K. Another order, even of nearly the same energy, can halve or double a heavy mass.", "Values are capped at 50 mₑ. A heavier mass is only rough, and the interpolation's noise can make it far too light.", "These masses can depend strongly on the U, and with the same U two codes differed by a quarter in one of our tests. Real carriers in such a crystal may hop as small polarons, which are left out.", "Coordinates of k are in the reciprocal axes of the conventional cell.", "The remaining notes are on the crystal's structure and ground state.", "In our tests on oxides, the gap in r²SCAN with a U missed measured ones by 0.5 eV on average, and was about as often too wide as too narrow.", "r²SCAN+U can choose the wrong magnetic order, or give one to a crystal that really has none."], "caution": "Some of these results are doubtful; see the notes after them.", "values": {"electron_mass_mₑ": "over 50", "electron_masses_by_direction_mₑ": {"along a": 41, "at 26° from the normal to the ac plane": "over 50", "at 18° from [01−1]": "over 50"}, "electron_density_of_states_mass_mₑ": 17, "effective_density_of_conduction_states_at_300_K_per_cm3": 1.8e+21, "conduction_bottom_at": "zone-boundary point k = (0.5, 0, 0.5)", "distance_to_the_next_conduction_band_of_its_spin_eV": 0.04, "distance_to_the_conduction_bottom_of_the_other_spin_eV": 1.72, "hole_mass_mₑ": 18, "hole_masses_by_direction_mₑ": {"at 3° from a": 7.0, "at 18° from [1−11]": 46, "at 13° from [011]": "over 50"}, "hole_density_of_states_mass_mₑ": 8.2, "effective_density_of_valence_states_at_300_K_per_cm3": 5.9e+20, "valence_top_at": "Γ", "distance_to_the_next_valence_band_of_its_spin_eV": 0.14, "distance_to_the_valence_top_of_the_other_spin_eV": 1.62}, "structure": {"cell": {"a": 4.835, "b": 7.156, "c": 7.981, "alpha": 89.87, "beta": 89.5, "gamma": 72.67}, "sites": [["Ca", "1a", -0.0031, -0.0028, 0.0043], ["Fe", "1a", 0.5705, 0.4806, 0.0793], ["V", "1a", 0.0146, 0.0104, 0.5669], ["P", "1a", 0.0145, 0.6218, 0.836], ["P", "1a", 0.1871, 0.2522, 0.2711], ["P", "1a", 0.4065, 0.2356, 0.763], ["P", "1a", 0.5747, 0.8566, 0.3352], ["O", "1a", 0.0691, 0.2383, 0.4427], ["O", "1a", 0.1821, 0.6465, 0.9945], ["O", "1a", 0.1963, 0.1112, 0.7712], ["O", "1a", 0.2243, 0.4569, 0.7224], ["O", "1a", 0.3692, 0.0272, 0.2138], ["O", "1a", 0.3845, 0.3785, 0.2614], ["O", "1a", 0.4031, 0.8477, 0.4924], ["O", "1a", 0.5446, 0.235, 0.9353], ["O", "1a", 0.6256, 0.1777, 0.6243], ["O", "1a", 0.638, 0.681, 0.2215], ["O", "1a", 0.7466, 0.5644, 0.8777], ["O", "1a", 0.8468, 0.9179, 0.3616], ["O", "1a", 0.9602, 0.2911, 0.1321], ["O", "1a", 0.9462, 0.8155, 0.7438]], "relaxed_in": "r²SCAN+U (U = 2.5 eV on Fe and 1 eV on V)", "starting_structure": "a calculated one from the Materials Project"}, "ground_state": {"method": "r²SCAN+U", "program": "dft", "energy_above_hull_meV_per_atom": 19, "magnetic_order": "ferrimagnetic", "kind_of_order_is_decided_in_this_method": false}, "notes_on_the_results": {"notes": ["Electrons, whose edge lies at the zone-boundary point k = (0.5, 0, 0.5): 41.0 mₑ along a, 520 at 26° from the normal to the ac plane and 1400 at 18° from [01−1], with a harmonic mean of 110. Their density-of-states mass, that of one band with both spins which would hold as many carriers as all their valleys do, is 17.2 mₑ. At the edge's own wavevector, the next band of its spin lies 0.09 eV higher. Among the states within 0.1 eV of the edge, that vertical distance falls to about 0.04 eV. The other spin's edge lies about 1.72 eV higher.", "Holes, whose edge lies at Γ: 7.03 mₑ at 3° from a, 46.2 at 18° from [1−11] and 140 at 13° from [011], with a harmonic mean of 17.5. Their density-of-states mass, that of one band with both spins which would hold as many carriers as all their valleys do, is 8.20 mₑ. At the edge's own wavevector, the next band of its spin lies 0.33 eV lower. Among the states within 0.1 eV of the edge, that vertical distance falls to about 0.14 eV. The other spin's edge lies about 1.62 eV lower.", "The gap of these bands, 1.31 eV, is well under HSE06's, 2.57, but HSE06 can overstate the gaps of such compounds, so either may be the nearer.", "The remaining notes are on the crystal's structure and ground state.", "The magnetic order is undecided, since the lowest states are too close to rank with confidence."], "on_the_method": {"known_error": "We have no test on magnets or on bands as narrow as its electrons' and holes', whose masses depend strongly on the functional and the U, and whose real carriers often hop as small polarons."}}, "run_times": {"this_property": ["r²SCAN+U single point with band energies, 4 runs (21 atoms, 160 k-points, spin-polarised): from 40 s (bands at 106 k-points) to 2.1 min (bands at 320 k-points) on 16 vCPUs, summing to 6.2 min.", "BoltzTraP2, band interpolation and Boltzmann transport (21 atoms, 6 bands, 319 irreducible k-points): 4 s on 4 vCPUs (AMD EPYC).", "Together these used 1.7 vCPU-hours."]}}